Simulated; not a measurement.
{"formula": "ScPtZn11", "space_group": "C2/m", "property": "relaxed structure and formation energy", "method": {"name": "r²SCAN", "program": "dft", "known_error": "On alloys and other crystals with few anions or none in our tests, it missed measured formation enthalpies by 0.05 eV per atom and volumes by 1.5% on average. Its competing phases and elements may have used any of our builds. Put on one zero, their energies agreed within 0.13 meV per atom in nine of ten, but about one magnetic run in fifty ended in another state."}, "notes": ["A learned potential took the relaxation's first steps, and DFT finished it. No distortion of lower symmetry was looked for, except any that an order of spins or orbitals brings, so the crystal may be unstable against one.", "The values with spin–orbit coupling rest on a further run, with no atom moved. All the others leave it out.", "The hull is built from a list of measured and predicted phases of these elements, in the same method. Most of those were relaxed by a learned potential and then loosely by DFT, which in a few left the potential's cell as it was.", "In our tests the cohesive energies of 22 transition metals missed by 0.4 eV per atom on average, and a compound carries its elements' errors in proportion.", "The states at the Fermi level are averaged over about 0.1 eV.", "A label such as Zn1 counts that element's sites, in the structure's order.", "The formation energy is relative to hcp Sc (ferromagnetic in r²SCAN, unlike the real metal; the moments lower that metal by about 40 meV per Sc atom), fcc Pt and hcp Zn.", "Our list of phases has no other structure of this formula, so none was compared."], "structure": {"cell": {"a": 5.073, "b": 12.389, "c": 6.63, "beta": 111.74}, "sites": [["Sc", "2a", 0, 0, 0], ["Pt", "2c", 0, 0, 0.5], ["Zn", "2d", 0, 0.5, 0.5], ["Zn", "4e", 0.25, 0.25, 0], ["Zn", "8j", 0.1011, 0.3928, 0.21], ["Zn", "8j", 0.1663, 0.1753, 0.351]], "relaxed_in": "r²SCAN", "before_relaxation": {"source": "a calculated one from the Alexandria database", "space_group": "C2/m", "cell": {"a": 5.183, "b": 12.534, "c": 6.697, "beta": 111.79}, "sites": [["Sc", "2a", 0, 0, 0], ["Pt", "2c", 0, 0, 0.5], ["Zn", "2d", 0, 0.5, 0.5], ["Zn", "4e", 0.25, 0.25, 0], ["Zn", "8j", 0.1021, 0.3929, 0.2099], ["Zn", "8j", 0.1666, 0.1749, 0.3502]]}}, "values": {"formation_energy_eV_per_atom": -0.266, "energy_above_hull_meV_per_atom": 25, "cohesive_energy_eV_per_atom": 2.26, "band_gap_eV": 0.0, "states_at_fermi_level_per_eV_per_atom": 0.34, "unenhanced_sommerfeld_coefficient_mJ_per_K2_per_mol_of_atoms": 0.8, "density_g_per_cm3": 8.23, "volume_Å3_per_atom": 14.89, "magnetic_order": "none", "formation_energy_with_spin_orbit_eV_per_atom": -0.263, "band_gap_with_spin_orbit_eV": 0.0, "states_at_fermi_level_with_spin_orbit_per_eV_per_atom": 0.34, "dimensions_of_bonding": 3, "is_polar": false, "nearest_neighbours_Å": {"Zn–Zn": 2.53, "Pt–Zn": 2.54, "Sc–Zn": 3.06}, "neighbours": {"Sc": "18 Zn (4 at 3.06, 8 at 3.14 and 6 at 3.35 Å) and 2 Pt at 3.32 Å", "Pt": "10 Zn (2 at 2.54, 4 at 2.58 and 4 at 2.65 Å) and 2 Sc at 3.32 Å [icosahedron]", "Zn1": "2 Pt at 2.54 Å, 8 Zn (4 at 2.54 and 4 at 2.71 Å) and 2 Sc at 3.35 Å [icosahedron]", "Zn2": "10 Zn at 2.53 to 2.68 Å and 2 Sc at 3.35 Å [icosahedron]", "Zn3": "9 Zn at 2.53 to 2.83 Å, 1 Pt at 2.58 Å and 2 Sc at 3.14 Å [distorted icosahedron]", "Zn4": "12 Zn at 2.61 to 3.23 Å, 1 Pt at 2.65 Å and 1 Sc at 3.06 Å"}, "lowest_mixture_of_other_formulas": [{"formula": "Sc2Zn17", "space_group": "R-3m", "share_of_atoms": 0.562, "formation_energy_eV_per_atom": -0.212, "structure_is_by_analogy": true}, {"formula": "Pt2Zn11", "space_group": "I-43m", "share_of_atoms": 0.385, "formation_energy_eV_per_atom": -0.306, "structure_is_by_analogy": true}, {"formula": "ScPtZn", "space_group": "Cmcm", "share_of_atoms": 0.053, "formation_energy_eV_per_atom": -1.015, "structure_is_from": "the Materials Project"}], "energy_above_that_mixture_meV_per_atom": 25}, "notes_on_the_results": {"notes": ["No lower state came from starting with parallel or opposed spins."]}, "run_times": {"relaxation_and_ground_state": ["The learned potential PET-MAD, first guess at the structure, which DFT may not use (13 atoms): 17 s on 4 vCPUs (AMD EPYC).", "r²SCAN single point, 2 runs (13 atoms): 16 s (192 k-points, light settings) and 20 s (48 k-points, spin-polarised) on 4 vCPUs (AMD EPYC).", "r²SCAN single point, 8 runs: from 10 s (13 atoms, 192 k-points, spin-polarised, light settings) to 34 s (26 atoms, 96 k-points, spin-polarised, light settings) on 16 vCPUs (AMD EPYC), summing to 2.7 min.", "r²SCAN relaxation, 2 runs (13 atoms, 5 steps): 20 s (240 k-points) and 24 s (450 k-points) on 16 vCPUs (AMD EPYC).", "r²SCAN single point with band energies (13 atoms, 240 k-points, bands at 338 k-points): 19 s on 16 vCPUs (AMD EPYC).", "r²SCAN single point with density of states (13 atoms, 108 k-points, 864-point k-mesh for the density of states): 13 s on 16 vCPUs (AMD EPYC).", "r²SCAN+SOC single point with density of states (13 atoms, 108 k-points, 864-point k-mesh for the density of states): 46 s on 16 vCPUs (AMD EPYC).", "Together these used 80 vCPU-minutes."]}}